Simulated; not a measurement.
{"formula": "C12H8N2NaO8P", "space_group": "P-1", "property": "refractive index and optical absorption", "method": {"name": "r²SCAN+rVV10 by independent particles, moved to HSE06's gap, without excitons, local fields, phonons or spin–orbit coupling", "program": "dft", "known_error": "In our tests on 54 crystals with direct gaps over 1.2 eV, it missed the refractive index measured below the gap by 3% on average, while Abbe numbers were about a quarter too high, and absorption near the edge was often only half the measured."}, "notes": ["Local fields would lower the index and the absorption most for light polarised perpendicular to its layers. In our tests on four layered semiconductors, that index less the one within the layers was 0.2 to 0.6 too high, so a large birefringence may be half the real one, and a small one many times too small or of the wrong sign.", "The onsets share the error of HSE06's gap. In our tests on 150 semiconductors to which it gave 1 to 4 eV, HSE06 missed the measured gap by 0.3 eV on average, and was up to about 1 eV too narrow in ionic ones.", "Coordinates of k are in the reciprocal axes of the conventional cell.", "The remaining notes are on the crystal's structure and ground state.", "The gap in r²SCAN+rVV10 is typically 20 to 30% too narrow, by our tests."], "values": {"refractive_index_at_long_wavelengths": 1.83, "electronic_permittivity": 3.4, "refractive_index_at_589_nm": 1.91, "refractive_index_at_589_nm_by_polarisation": {"at 7° from a": 1.51, "nearly perpendicular to the ab plane": 1.94, "at 21° from b": 2.28}, "birefringence_at_long_wavelengths": 0.603, "birefringence_at_589_nm": 0.772, "abbe_number": 11, "onset_of_direct_absorption_at_1_per_μm_eV": 3.54, "onset_above_band_gap_eV": 0.04, "onset_of_direct_absorption_at_10_per_μm_eV": 3.56, "direct_absorption_at_589_nm_per_μm": 0, "efficiency_of_an_ideal_solar_cell_0.5_μm_thick_by_direct_absorption_percent": 1.1}, "structure": {"cell": {"a": 6.927, "b": 9.753, "c": 11.095, "alpha": 103.9, "beta": 106.55, "gamma": 106.21}, "sites": [["Na", "2i", 0.2433, 0.0916, 0.1086], ["C", "2i", 0.0061, 0.4217, 0.8445], ["C", "2i", 0.0171, 0.4305, 0.2994], ["C", "2i", 0.06, 0.5621, 0.8291], ["C", "2i", 0.1235, 0.7091, 0.267], ["C", "2i", 0.1454, 0.5633, 0.411], ["C", "2i", 0.1991, 0.7037, 0.3955], ["C", "2i", 0.252, 0.1558, 0.6024], ["C", "2i", 0.2847, 0.1022, 0.7099], ["C", "2i", 0.3407, 0.3093, 0.6249], ["C", "2i", 0.4098, 0.2028, 0.8414], ["C", "2i", 0.4626, 0.4089, 0.7563], ["C", "2i", 0.4977, 0.3564, 0.8636], ["P", "2i", 0.192, 0.8675, 0.7911], ["O", "2i", 0.0232, 0.7024, 0.6768], ["O", "2i", 0.0845, 0.9282, 0.8774], ["O", "2i", 0.1434, 0.8483, 0.1282], ["O", "2i", 0.1908, 0.9499, 0.6785], ["O", "2i", 0.2917, 0.9707, 0.3422], ["O", "2i", 0.3278, 0.3457, 0.1001], ["O", "2i", 0.4067, 0.8601, 0.851], ["O", "2i", 0.4626, 0.3833, 0.312], ["N", "2i", 0.1894, 0.8518, 0.2452], ["N", "2i", 0.4379, 0.4308, 0.2177], ["H", "2i", 0.062, 0.4107, 0.9419], ["H", "2i", 0.1567, 0.6651, 0.9155], ["H", "2i", 0.1606, 0.0756, 0.5015], ["H", "2i", 0.2063, 0.5546, 0.509], ["H", "2i", 0.3013, 0.807, 0.4806], ["H", "2i", 0.3187, 0.3511, 0.542], ["H", "2i", 0.4059, 0.5639, 0.0358], ["H", "2i", 0.4415, 0.1622, 0.925]], "relaxed_in": "r²SCAN+rVV10", "starting_structure": "a measured one from the Crystallography Open Database"}, "ground_state": {"method": "r²SCAN+rVV10", "program": "dft", "energy_above_hull_meV_per_atom": 414, "magnetic_order": "none"}, "notes_on_the_results": {"notes": ["Every transition is moved up by 0.85 eV, which makes the least direct gap 3.54 eV, as in HSE06. The band gap in HSE06 is 3.51 eV, and without phonons nothing is absorbed between the two.", "The transition across r²SCAN+rVV10's least direct gap, at a point near k = (0.29, −0.54, 0.22), is weak: its Kane energy 2|p|²/m is 0.39 eV, as a mean over polarisations. That is summed over the 2 transitions within about 0.03 eV of the lowest. The first transition at that point whose mean Kane energy is 1 eV or more lies 0.18 eV higher. But absorption is strong just above that gap, so the transition across the least direct gap doesn't describe the edge.", "Some polarisation reaches 1 per μm at 3.54 eV, and at 4.23 eV all of them do, a spread of 0.69 eV. The first polarisation lies at 20° from b and the last at 13° from a, 81° apart.", "Up to 11 eV, the mean ε₂, smoothed by 0.1 eV, has 6 peaks, of which the lowest in energy and the most prominent are 6.9 at 3.8 eV, 4.8 at 5.6 eV, 2.9 at 6.6 eV and 1.8 at 7.4 eV.", "The mean indices, the absorption, its onsets and the efficiency are from n and k averaged over the three principal polarisations, whose permittivities are the eigenvalues of the complex tensor. The electronic permittivity is the mean of those eigenvalues in the static limit, and so needn't be the mean index squared."]}, "run_times": {"this_property": ["HSE06 single point with band energies (64 atoms, 18 k-points, bands at 8 k-points): 47 s on 32 vCPUs (AMD EPYC).", "r²SCAN+rVV10 single point with independent-particle optics (64 atoms, 36 k-points, 284 bands, k·p interpolation between the k-points): 65 s on 16 vCPUs (AMD EPYC).", "r²SCAN+rVV10 single point with independent-particle optics (64 atoms, 36 k-points, 1 k-point for the optics, 90 empty bands): 49 s on 16 vCPUs (AMD EPYC).", "Together these used 55 vCPU-minutes."]}}